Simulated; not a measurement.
{"formula": "C8H8S4", "space_group": "P2_1/c", "property": "Bader charges", "method": {"name": "r²SCAN+rVV10, with Bader's analysis of the density", "program": "our DFT code", "known_error": "In our tests on over 100 crystals, our DFT code's and VASP's mean charges of an element differed by 0.01 e in the median, and by about 0.3 e at most, in perchlorates, where our DFT code's match a calculation with all the electrons."}, "notes": ["Sites are numbered by element in the order of the structure's list, and are given only where an element's atoms differ by 0.05 e or more.", "A Bader charge is not an oxidation state: in a salt it's usually smaller, and in an alloy it also counts how the atoms share the space.", "Our own script averages the atoms' charges, and gives any maximum of the density on a bond between two like atoms of a non-metal or metalloid to those atoms.", "The remaining notes are on the crystal's structure and ground state.", "In a crystal of molecules, the gap in r²SCAN+rVV10 was typically 35 to 45% narrower than by G₀W₀ in our tests."], "values": {"mean_charges_e": {"C": -0.17, "H": 0.03, "S": 0.29}, "charges_of_unlike_sites_e": {"C1": -0.41, "C2": -0.18, "C3": -0.67, "C4": -0.2, "C5": 0.06, "C6": -0.01, "C7": 0.04, "C8": -0.02, "H1": 0.01, "H2": 0.05, "H3": 0.03, "H4": 0.06, "H5": 0.0, "H6": 0.04, "H7": 0.02, "H8": 0.03, "S1": 0.38, "S2": 0.31, "S3": 0.38, "S4": 0.1}, "mean_basin_volumes_Å3": {"C": 10.0, "H": 6.7, "S": 25.1}}, "structure": {"cell": {"a": 9.198, "b": 10.12, "c": 10.291, "beta": 101.59}, "sites": [["C", "4e", 0.0221, 0.1258, 0.3775], ["C", "4e", 0.0896, 0.6983, 0.085], ["C", "4e", 0.1555, 0.1873, 0.0258], ["C", "4e", 0.2289, 0.5305, 0.1987], ["C", "4e", 0.2343, 0.6451, 0.1282], ["C", "4e", 0.3544, 0.0559, 0.7611], ["C", "4e", 0.369, 0.7056, 0.0911], ["C", "4e", 0.3797, 0.6723, 0.9481], ["H", "4e", 0.2783, 0.7002, 0.8783], ["H", "4e", 0.335, 0.1591, 0.7311], ["H", "4e", 0.3631, 0.6869, 0.6019], ["H", "4e", 0.3733, 0.052, 0.8696], ["H", "4e", 0.3961, 0.5662, 0.9371], ["H", "4e", 0.4558, 0.024, 0.731], ["H", "4e", 0.4693, 0.6735, 0.1598], ["H", "4e", 0.4719, 0.7252, 0.9193], ["S", "4e", 0.0331, 0.6672, 0.4847], ["S", "4e", 0.0482, 0.0122, 0.7098], ["S", "4e", 0.2005, 0.1819, 0.4313], ["S", "4e", 0.2828, 0.0886, 0.1132]], "relaxed_in": "r²SCAN+rVV10", "starting_structure": "a measured one from the Crystallography Open Database"}, "ground_state": {"method": "r²SCAN+rVV10", "program": "our DFT code", "energy_above_hull_meV_per_atom": 143, "magnetic_order": "none"}, "notes_on_the_results": {"notes": ["The remaining notes are on the crystal's structure and ground state.", "Its volume ends 8% smaller than in the measured structure from which it began. The calculation leaves out thermal and zero-point expansion."]}, "run_times": {"this_property": ["Our DFT code, r²SCAN+rVV10 single point with Bader charges (80 atoms, 40 k-points): 64 s on 16 vCPUs (Intel Xeon)."]}}